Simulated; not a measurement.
{"formula": "Sc4RuTe", "space_group": "P2_1/m", "property": "magnetic ground state among collinear orders", "method": {"name": "r²SCAN", "program": "dft", "known_error": "On metals with no moment on V to Ni or in an f shell in our tests, it told rightly whether a magnet has a net moment or is an antiferromagnet in 4 of 7, gave moments to 7 of 18 that have no magnetic order, and made weak magnets' moments several times too large. Its competing phases and elements may have used any of our builds. Put on one zero, their energies agreed within 0.13 meV per atom in nine of ten, but about one magnetic run in fifty ended in another state."}, "notes": ["The values leave out spin–orbit coupling."], "values": {"magnetic_order": "none", "kind_of_order_is_decided_in_this_method": true, "net_moment_μB_per_formula_unit": 0.0}, "structure": {"cell": {"a": 5.688, "b": 5.935, "c": 8.306, "beta": 109.02}, "sites": [["Sc", "2e", 0.1527, 0.25, 0.0581], ["Sc", "2e", 0.722, 0.25, 0.685], ["Sc", "4f", 0.2621, 0.5018, 0.7567], ["Ru", "2e", 0.6167, 0.25, 0.9618], ["Te", "2e", 0.2206, 0.25, 0.4275]], "relaxed_in": "r²SCAN", "starting_structure": "a calculated one from the Alexandria database"}, "ground_state": {"method": "r²SCAN", "program": "dft", "energy_above_hull_meV_per_atom": 100}, "notes_on_the_results": {"notes": ["No lower state came from starting with parallel or opposed spins."]}}